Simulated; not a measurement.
{"property": "migration barrier, by several methods", "host": "TiO2", "host_structure": "anatase", "defect": "interstitial N", "charge": -1, "unpaired_electrons": 0, "definition": "The highest point of the lowest path that was found on which the guest can travel without end in at least one direction, counted from the defect's lowest form (a form is a relaxed local minimum), at a fixed charge and spin. As for diffusion in equilibrium, the path needn't pass through that form, though a guest that starts there has to get out of it first. The guest may take a host atom's site while that atom stays beside it (within 3.3 Å for the lowest form, unless the path has a lower one, and about 4.7 Å on the way, or 0.3 Å more in the larger cell). It leaves out the energy to form the defect, and any trapping at others. That path is r²SCAN's, for travel within the (0 0 1) plane. A rough first look in r²SCAN tried the charges +3, +1, −1 and −3, and set aside −3, for which it had no lowest form that held its carriers. This one was taken as the lowest of the rest over part of the gap. It needn't be the stable one at a given Fermi level.", "in_every_method": "The structures are r²SCAN's, in fixed supercells on the host's r²SCAN lattice, and the other methods' values are at those. A method shares the doubts of those that it builds on. There is no zero-point, thermal or spin–orbit term, and the two functionals have no added dispersion term. The values are for supercells with no spin polarisation, and a state with opposite moments on two parts of the defect can be lower. A charged cell has a uniform background, and no correction, which would nearly cancel in a barrier.", "check_against_measurements": "The only measured barriers of interstitials in oxides were of H, Li and He in TiO₂, SnO₂ and In₂O₃. The methods agreed far better with each other than with those. The search can miss a lower form or path, which no later method would mend, and a measured barrier can include trapping or be along a harder direction.", "methods": [{"method": "r²SCAN", "program": "dft", "how": "Plane-wave PAW DFT, on the host's r²SCAN lattice, with the supercell fixed and all atoms free. Forms were relaxed from many starts and joined by climbing-image elastic bands, in r²SCAN at 420 eV, in 96 sites with one mean-value k-point. The search then went on from its low forms and hops in 216 sites with one mean-value k-point. In all it took 84 relaxations and 69 bands in r²SCAN. r²SCAN's barrier is from single points on the deciding structures, at 520 eV with 2×2×2 k-points. Those runs were made earlier, and aren't among the times below.", "known_error": "It missed 5 measured barriers in oxides by 0.42 eV on average (at worst 1.16 too low).", "barrier_eV": 2.04}, {"method": "HSE06", "program": "dft", "how": "r²SCAN's value, plus the change from r²SCAN to HSE06 in self-consistent single points, in 96 sites at 520 eV with one mean-value k-point.", "known_error": "It missed 5 measured barriers in oxides by 0.44 eV on average (at worst 1.17 too low).", "barrier_eV": 2.24}, {"method": "RPA+ on r²SCAN's orbitals", "program": "dft", "how": "r²SCAN's value, plus the change from r²SCAN to exact exchange with random-phase correlation and a local short-range correction, evaluated once on r²SCAN's orbitals. That is for the whole cell of 96 sites at 500 eV, without the cores' correlation, at the one k-point (½, ½, 0).", "known_error": "It missed 5 measured barriers in oxides by 0.47 eV on average (at worst 1.16 too low). Another k-point moved its change by up to 0.24 eV in a test with a small gap, and by 0.03 or less in four others.", "barrier_eV": 1.97, "each_run_with_its_scf": ["24.6 minutes on 32 vCPUs, with 27 GiB", "25.6 minutes on 32 vCPUs, with 27 GiB"]}, {"method": "RPA+ on HSE06's orbitals", "program": "dft", "how": "HSE06's value, plus the change from HSE06 to exact exchange with random-phase correlation and a local short-range correction, evaluated once on HSE06's orbitals. That is for the whole cell of 96 sites at 500 eV, without the cores' correlation, at the one k-point (½, ½, 0).", "known_error": "It missed 5 measured barriers in oxides by 0.47 eV on average (at worst 1.16 too low). Other k-points moved its change by up to 0.05 eV in five hops in Si and Ge.", "barrier_eV": 2.04, "each_run_with_its_scf": ["32.4 minutes on 32 vCPUs, with 36 GiB", "38.1 minutes on 32 vCPUs, with 36 GiB"]}, {"method": "CCSD(T) embedded in RPA+", "program": "dft", "how": "The value in RPA+ on HSE06's orbitals, plus the change when coupled cluster with singles, doubles and perturbative triples replaces it for 62 electrons on and around 1 N, 2 O and 5 Ti, in the same cell and at the same k-point. It keeps about 8 to 11 virtual natural orbitals for each occupied one, with an MP2 correction for more. The rest of the crystal stays in RPA+.", "known_error": "It missed 5 measured barriers in oxides by 0.46 eV on average (at worst 1.13 too low). A larger region or more virtual orbitals moved it by up to 0.03 eV in five simple closed-shell hops.", "barrier_eV": 1.98, "each_run_with_its_scf_and_rpa": ["81.4 minutes on 32 vCPUs, with 41 GiB", "67.0 minutes on 32 vCPUs, with 41 GiB"]}], "warnings_in_those_runs": {"correlation_precision": "With these settings, the correlated method runs partly below double precision."}, "structures": {"about": "r²SCAN's places in the smaller cell, in Å, of the atoms near the change, at the minimum and then at the saddle, where like atoms are paired by nearness. The saddle needn't lie beside the minimum, so the arrows needn't show a single hop, and an atom's periodic image may be nearer to the guest than the place that is shown. A star marks CCSD(T)'s region.", "unit_cell_ang": [[3.778, 0.0, 0.0], [0.0, 3.778, 0.0], [0.0, 0.0, 9.583]], "supercell_ang": [[-7.556, -7.556, 0.0], [7.556, -7.556, 0.0], [0.0, 7.556, 9.583]], "atoms": ["N* 0.00 0.00 0.00 → -0.32 0.35 0.21", "O* -1.28 2.06 0.89 → -1.27 1.61 0.76", "O* 1.44 0.00 -0.04 → 1.54 -0.12 -0.18", "Ti* 0.63 1.86 0.44 → 0.80 1.79 0.38", "Ti* -3.13 1.89 0.44 → -3.19 1.85 0.39", "Ti* -1.26 1.89 2.82 → -1.20 1.87 2.85", "Ti* 0.63 -1.86 0.44 → 0.68 -1.73 0.43", "Ti* 0.66 0.00 -1.93 → 0.61 0.04 -1.89", "O -3.15 1.87 2.44 → -3.10 1.94 2.38", "O 0.64 1.80 2.40 → 0.66 1.90 2.40", "O 0.71 1.90 -1.58 → 0.80 1.92 -1.62", "O 0.71 -1.91 -1.58 → 0.44 -1.87 -1.55", "O -1.28 -2.07 0.89 → -1.25 -2.05 0.87", "O -3.06 0.00 0.04 → -3.20 -0.05 0.00", "O -3.14 3.78 0.00 → -3.02 3.73 0.03", "O 0.60 3.77 0.02 → 0.56 3.77 0.01", "O -1.27 0.00 -2.41 → -1.28 0.09 -2.41", "O -1.23 3.78 3.25 → -1.22 3.77 3.22", "O -1.27 0.00 3.23 → -1.26 -0.01 3.24", "O -3.13 1.88 -1.55 → -3.21 1.87 -1.57", "O 0.64 -1.81 2.40 → 0.66 -1.78 2.40"]}, "run_times": ["r²SCAN single point, in the DFT code, 2 runs (97 atoms): 10 s each on 16 vCPUs (AMD EPYC).", "HSE06 single point, in the DFT code, 2 runs (97 atoms): 68 to 70 s each on 16 vCPUs (AMD EPYC).", "RPA+ single point on r²SCAN's orbitals, in the DFT code, 2 runs (97 atoms): 1,480 to 1,539 s each on 32 vCPUs (AMD EPYC).", "RPA+ single point on HSE06's orbitals, in the DFT code, 2 runs (97 atoms): 1,943 to 2,288 s each on 32 vCPUs (AMD EPYC).", "CCSD(T) within RPA+ single point on HSE06's orbitals, in the DFT code, 2 runs (97 atoms): 4,022 to 4,887 s each on 32 vCPUs (AMD EPYC)."]}